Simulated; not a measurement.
{"formula": "Sn3N4", "space_group": "Fd-3m", "property": "band gap", "method": {"name": "HSE06, without phonons or spin–orbit coupling, but for the values that name the coupling", "program": "dft", "known_error": "In our tests on 150 semiconductors to which it gave 1 to 4 eV, HSE06 missed the measured gap by 0.3 eV on average, and was up to about 1 eV too narrow in ionic ones."}, "notes": ["The change that spin–orbit coupling makes to the gap is from HSE06 made self-consistent with it.", "Coordinates of k are in the reciprocal axes of the conventional cell."], "values": {"band_gap_eV": 1.64, "gap_type": "direct", "valence_top_at": "Γ", "conduction_bottom_at": "Γ", "least_direct_gap_eV": 1.64, "band_gap_with_spin_orbit_eV": 1.64, "least_direct_gap_with_spin_orbit_eV": 1.64}, "measured": ["The measured band gap is 1.6 ± 0.2 eV, at an unstated temperature, by x-ray emission and absorption spectroscopy, taken here to be of the form with space group Fd-3m (Boyko, thesis, 2013).", "The measured optical gap is 1.6 eV, at an unstated temperature, from the onset of optical absorption, on a polycrystalline film, taken here to be of the form with space group Fd-3m (Caskey et al., Journal of Materials Chemistry C, 2015).", "Another published value of the optical gap is about 1.3 eV, at room temperature, from the onset of absorption, on a nanocrystalline powder, taken here to be of the form with space group Fd-3m (Kearney et al., Angewandte Chemie International Edition, 2018).", "A measured gap includes the effects of vibrations and of spin–orbit coupling, which usually narrow it, and an optical one is lower again by the exciton's binding. Where the gap is indirect, a value that isn't said to be direct or indirect may be the lowest direct gap.", "A measured optical gap includes the effect of vibrations, which usually narrow it, by as much as 1 eV in the widest gaps. The exciton's binding lowers it too, and only some calculations include that. It can lie above a calculated one where the gap is indirect or forbidden, or where it is read from a Tauc plot, which depends on the kind of transition that is assumed.", "Measured: band gap 1.55 eV (γ, spinel).", "Measured: band gap 1.6 eV (γ, spinel, direct, approximate)."], "structure": {"origin_choice": 2, "cell": {"a": 9.037}, "sites": [["Sn", "8a", 0.125, 0.125, 0.125], ["Sn", "16d", 0.5, 0.5, 0.5], ["N", "32e", 0.259, 0.259, 0.259]], "relaxed_in": "r²SCAN", "starting_structure": "a calculated one from the Materials Project"}, "ground_state": {"method": "r²SCAN", "program": "dft", "energy_above_hull_meV_per_atom": 89, "band_gap_eV": 0.92, "band_gap_with_spin_orbit_eV": 0.92, "magnetic_order": "none"}, "notes_on_the_results": {"notes": ["The valence bands are as high at a point near k = (0.62, 0.62, 0), to within 0.01 eV."]}, "run_times": {"this_property": ["HSE06 single point with band energies, 2 runs (14 atoms): 10 s (3×3×3 k-mesh, bands at 1 k-point) and 27 s (5×5×5 k-mesh, bands at 4 k-points) on 16 vCPUs (AMD EPYC).", "HSE06+SOC single point with band energies (14 atoms, 3×3×3 k-mesh, bands at 1 k-point): 55 s on 16 vCPUs (AMD EPYC).", "Together these used 25 vCPU-minutes."]}}